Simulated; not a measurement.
{"formula": "PbRe2O8", "space_group": "P31m", "property": "piezoelectric response", "method": {"name": "r²SCAN, from the Berry phases and stresses of strained cells, the Born charges and the vibrations at Γ, at 0 K", "program": "dft", "known_error": "In our tests of r²SCAN on three crystals like wurtzite, d₃₃ was 2 to 20% from the measured one, and a soft crystal's coefficients, or those whose electrons' and atoms' parts largely cancel, can be much further off."}, "notes": ["The coefficients are the independent ones of one domain, in Voigt's notation, with x along a and y in the plane of a and b. e is for a held strain, and d for a free crystal. Both change sign in the inverted crystal.", "The values leave out spin–orbit coupling.", "The remaining notes are on the crystal's structure and ground state.", "The gap in r²SCAN is typically 20 to 30% too narrow, by our tests.", "With spin–orbit coupling a gap in r²SCAN is usually too narrow, so it needn't be nearer the real one than the gap without."], "caution": "The crystal's structure or ground state is in some doubt; see the notes after the results.", "values": {"largest_longitudinal_e_C_per_m2": 0.99, "largest_longitudinal_d_pC_per_N": 41.0, "largest_shear_d_pC_per_N": 41.6, "size_of_hydrostatic_d_pC_per_N": 38.8, "largest_longitudinal_g_mV_m_per_N": 391, "largest_thickness_coupling_k2_percent": 37.6, "largest_shear_thickness_coupling_k2_percent": 15.4, "largest_clamped_film_e31f_C_per_m2": 0.62, "largest_harvesting_figure_GPa": 2.7, "e_C_per_m2": {"e11": 0.29, "e15": -0.24, "e31": -0.43, "e33": -0.99}, "d_pC_per_N": {"d11": 14.0, "d15": -29.0, "d31": 1.1, "d33": -41.0}, "elastic_constants_GPa": {"C11": 66.1, "C12": 35.3, "C13": 13.3, "C33": 24.9, "C44": 12.9, "C15": 5.0}}, "structure": {"cell": {"a": 11.362, "c": 4.65}, "sites": [["Pb", "1a", 0, 0, 0], ["Pb", "2b", "1/3", "2/3", 0.4539], ["Re", "3c", 0.2882, 0, 0.4886], ["Re", "3c", 0.6206, 0, 0.9864], ["O", "3c", 0.1426, 0, 0.6037], ["O", "3c", 0.2864, 0, 0.1209], ["O", "3c", 0.6154, 0, 0.6188], ["O", "3c", 0.7669, 0, 0.0894], ["O", "6d", 0.1446, 0.4335, 0.6031], ["O", "6d", 0.1473, 0.6235, 0.1018]], "relaxed_in": "r²SCAN", "starting_structure": "a calculated one from the Materials Project"}, "ground_state": {"method": "r²SCAN", "program": "dft", "energy_above_hull_meV_per_atom": 0, "magnetic_order": "none"}, "notes_on_the_results": {"notes": ["The longitudinal e is largest in size along c, at −0.99 C/m². Of that, +0.41 comes from the electrons with the atoms held, and −1.40 from the atoms' shifts.", "A plate's most nearly longitudinal thickness vibration has a coupling k² of up to 37.6%, with the plate's normal along c. Along it, the static permittivity with the cell held is 7.4, and the stiffness against stretching is 25 GPa. A shear thickness vibration's k² is up to 15.4%, with the normal along (x, y, z) = (0.61, 0.00, 0.80). Its motion is along (x, y, z) = (−0.57, 0.00, 0.82), with an e of 0.46 C/m² in size and a stiffness at zero field of 12.4 GPa. The static permittivity along that normal is 10.6.", "In a film that its substrate holds in the plane, the transverse coefficient e₃₁,f, which is the charge on its faces for a stretch in the plane, is up to 0.62 C/m² in size, with the film's normal along (x, y, z) = (0.95, 0.00, 0.32). With that normal, e₃₁,f is −0.62 C/m² for a stretch along (x, y, z) = (0.00, 1.00, 0.00), against −0.19 for one across that. Of the −0.62, −0.02 comes from the electrons with the atoms held, and −0.60 from the atoms' shifts, to which the vibration at 60 cm⁻¹ (44% Re, 40% Pb and 17% O, by kinetic energy) gives −0.42. The harvesting figure e₃₁,f²/ε is up to 2.7 GPa, with the normal along (x, y, z) = (0.92, 0.00, 0.39), where the film's relative permittivity is 16.1.", "In size, the largest longitudinal d is 41.0 pC/N, along c. The largest voltage coefficient g of a plate with electrodes on its faces, which is d over the free crystal's permittivity, both along its normal, is 391 mV m/N, along c. The largest shear coefficient of any cut is 41.6 pC/N in size, with the field along (x, y, z) = (0.82, 0.00, 0.57), and the shear in a plane that contains the field. The hydrostatic coefficient, which is the polarisation that an equal pressure on all sides gives, is 38.8 pC/N in size. For a field along the polar axis, in whichever sense gives the larger result, the least of the three principal strain coefficients is −1.1 pC/N.", "The remaining notes are on the crystal's structure and ground state.", "The ground state's band edges weren't searched for again with spin–orbit coupling, so its gap with that may be too wide."]}, "run_times": {"this_property": ["r²SCAN DFPT Γ-point phonons, permittivity and Born charges with their ground state (33 atoms, 20 k-points, further k-points of its own for the field's response): 3.4 min on 16 vCPUs (Intel Xeon).", "r²SCAN single point with Berry-phase polarisation (33 atoms, 54 k-points): 53 s on 4 vCPUs (Intel Xeon).", "r²SCAN single point with Berry-phase polarisation, 4 runs (33 atoms, 54 k-points): 21 to 35 s each on 16 vCPUs (Intel Xeon), summing to 1.8 min.", "Together these used 86 vCPU-minutes."]}}